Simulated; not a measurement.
{"formula": "PdPt12Cu3", "space_group": "P4/mmm", "property": "optical response and colour of a metal", "method": {"name": "r²SCAN", "program": "dft", "known_error": "In our tests on 21 metals, its reflectance near 633 nm missed the measured one by 4 percentage points in the median, but by 19 to 28 in copper, TiN and AuAl₂, and in an earlier test by 38 in VN."}, "notes": ["The spectrum is that of independent particles, without local fields or spin–orbit coupling. The free electrons' damping isn't calculated, but taken as 0.1 eV. The transitions between bands are smeared by 0.1 eV, and their lifetimes, which would smooth peaks and dips, are left out.", "A reflectance is a flat surface's at normal incidence, and the colour is that of its mirror reflection in daylight. They and ε are means over polarisations. The film is free-standing and has that mean ε, and the sunlight is AM1.5G. The sphere is far smaller than the wavelength, and a value for a range is a mean over photon energy.", "The lowest plasmon is taken as the first energy at which ε₁ rises through zero with an ε₂ under 2, or under 5 if that zero is sharp."], "structure": {"cell": {"a": 3.878, "c": 15.535}, "sites": [["Pd", "1a", 0, 0, 0], ["Pt", "1c", 0.5, 0.5, 0], ["Pt", "1d", 0.5, 0.5, 0.5], ["Pt", "2h", 0.5, 0.5, 0.2528], ["Pt", "4i", 0, 0.5, 0.1298], ["Pt", "4i", 0, 0.5, 0.3761], ["Cu", "1b", 0, 0, 0.5], ["Cu", "2g", 0, 0, 0.2528]], "relaxed_in": "r²SCAN", "starting_structure": "a calculated one from the Alexandria database"}, "values": {"unscreened_plasma_energy_of_free_electrons_eV": 5.78, "least_unscreened_plasma_energy_over_polarisations_eV": 5.56, "polarisation_of_plasmon_and_onset": "none, as they are those of the mean ε", "lowest_plasmon_eV": null, "interband_onset_eV": null, "reflectance_percent": {"450 nm": 68, "550 nm": 74, "633 nm": 75, "650 nm": 76}, "permittivity_at_633_nm": {"ε1": -21, "ε2": 22}, "interband_ε2": {"0.5 eV": 144, "0.75 eV": 97, "1 eV": 56, "1.25 eV": 36, "1.5 eV": 29, "2 eV": 21, "3 eV": 10, "5 eV": 4.4}, "plasmonic_quality_−ε1/ε2_at_633_nm": 0.92, "colour_CIELAB": {"L*": 89, "a*": 0, "b*": 4, "C*": 4}, "sunlight_absorbed_by_an_opaque_piece_percent": 22, "daylight_through_a_10_nm_film_percent": 19, "width_of_hyperbolic_range_eV": 0.0, "absorption_of_a_small_sphere_in_water_um2_per_um3": {"400 to 700 nm": 13, "700 to 1350 nm": 2.2}, "mean_interband_ε2_from_800_to_2500_nm": 66}, "ground_state": {"method": "r²SCAN", "program": "dft", "energy_above_hull_meV_per_atom": 0, "magnetic_order": "none"}, "notes_on_the_results": {"notes": ["The free electrons' plasma energy is 5.78 eV (5.9 across c and 5.6 along c). The mean ε₁ first rises through zero at 6.06 eV, but with an ε₂ of 3.5 that is too damped to count as a plasmon. With such a loss a zero counts only if its width is under a fifth of its energy, and this one's width is 3.18 eV. The mean ε has no plasmon up to 24 eV.", "Up to 8 eV, the mean ε₂ of the transitions between bands has a local peak of 4.3 at 6.8 eV. It is already over 1 at 0.3 eV, the lowest energy that is looked at, so no onset is given.", "The absorption of a small sphere of it in water has no strong, clear peak between 0.5 and 5 eV, but rises to 119 μm² per μm³ by 5 eV. The sphere's plasmon needs ε₁ near −3.5 and a small ε₂."]}, "run_times": {"this_property": ["r²SCAN single point with independent-particle optics (16 atoms, 256 k-points, 128-point k-mesh for the optics, 286 bands, k·p interpolation between the k-points): 4.7 min on 4 vCPUs (Intel Xeon)."]}}